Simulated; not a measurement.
{"formula": "La2AuTe", "space_group": "R-3m", "property": "Bader charges", "method": {"name": "r²SCAN+rVV10, with Bader's analysis of the density", "program": "our DFT code", "known_error": "In our tests on over 100 crystals, our DFT code's and VASP's mean charges of an element differed by 0.01 e in the median, and by about 0.3 e at most, in perchlorates, where our DFT code's match a calculation with all the electrons."}, "notes": ["A Bader charge is not an oxidation state: in a salt it's usually smaller, and in an alloy it also counts how the atoms share the space.", "Our own script averages the atoms' charges, and gives any maximum of the density on a bond between two like atoms of a non-metal or metalloid to those atoms.", "Electrons between the atoms, as in an electride, count as an atom's unless the density has a maximum there.", "The values leave out spin–orbit coupling."], "caution": "The crystal's structure or ground state is in some doubt; see the notes after the results.", "values": {"mean_charges_e": {"La": 1.57, "Au": -1.8, "Te": -1.35}, "mean_basin_volumes_Å3": {"La": 24.1, "Au": 38.2, "Te": 41.9}}, "structure": {"cell": {"a": 4.354, "c": 23.44}, "sites": [["La", "6c", 0, 0, 0.2564], ["Au", "3a", 0, 0, 0], ["Te", "3b", 0, 0, 0.5]], "relaxed_in": "r²SCAN+rVV10", "starting_structure": "a calculated one from the Alexandria database"}, "ground_state": {"method": "r²SCAN+rVV10", "program": "our DFT code", "energy_above_hull_meV_per_atom": 83, "magnetic_order": "ferromagnetic", "kind_of_order_is_decided_in_this_method": false}, "notes_on_the_results": {"notes": ["The remaining notes are on the crystal's structure and ground state.", "The magnetic order is undecided, since a rougher run with opposed spins, which are slight within the atomic spheres, ended near or below parallel spins and wasn't followed up. DFT often gives a metal weak moments that the real one lacks, so this one's may not be real."]}, "run_times": {"this_property": ["Our DFT code, r²SCAN+rVV10 single point with Bader charges (4 atoms, 2,025 k-points, spin-polarised): 17 s on 16 vCPUs (AMD EPYC)."]}}